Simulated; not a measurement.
{"material": "amorphous SiO₂/largely crystalline HfO₂ with an oxide layer of 50% Be and 50% Ho, at 10.9×10¹⁴ cations/cm²", "family": "thinner and thicker dipole layers between amorphous silica and largely crystalline hafnia", "design": {"dopant": "Ho", "codopant": "Be", "share": 50, "cations": 12}, "added_cations_1e14_per_cm2": {"Be": 5.44, "Ho": 5.44}, "method": "Learned potentials made this structure. NEP89 quenched the two films, and PET-MAD relaxed them, and then, with every mass set to 25 u, melted the middle of the stack at 5000 K, held it at 3200 K for 4.5 ps, cooled it to 1400 K in 9 ps and then to 100 K, and relaxed it. r²SCAN in our DFT code at 500 eV (PAW, Γ point, dipole correction) then relaxed it for up to 12 steps, towards 0.12 eV/Å. Atoms tagged 0 stayed where the potentials put them, and those tagged 2 moved as one body. The undoped stacks' and crystalline oxides' values were calculated beforehand in our DFT code, with the same PAW files. A threshold shift is the vacuum step of a blank, which is the same stack with a layer of HfO₂, less this stack's. The learned potential is poor for open 4f shells, so it melted Y in place of Ho, and only the DFT relaxation tells the two apart. There Ho is trivalent, with its 4f electrons held in the core, so their levels are left out of the gap. The blank's layer has as many cations as this one. What HSE06 adds to the blank is taken from a blank with eight. No cell was tested for whether bonds still join the silica to the hafnia.", "check_against_measurements": "At this dose the method failed its check. With La, Al and Y, mean shifts from the blank were 0.37 V off, where predicting no shift gives 0.29, though the three came out in the measured order. From the stack with no layer, which wasn't the check's zero, they were 0.20 V off. The measured values were interpolated or scaled from other doses, and the other elements and quantities are unchecked at this one. No measured shift was compared for Be. No measured shift was compared for Ho.", "limits": "There is no silicon channel, gate metal or fixed charge, and the layer was put at the interface by hand. The potentials have no explicit long-range electrostatics. PET-MAD's energies favour large dipoles more than r²SCAN's do, so it probably exaggerates differences between layers. The slab's free faces can set its gap. The melt's height is fixed by an assumed volume for each oxide, which the added thickness mostly repeats.", "note": "This is one small glass. Its step scatters from glass to glass by 0.6 to 1.2 V, depending on the layer, so only the mean of many is a prediction. A state's shares are as our DFT code divides it among the atoms, and another division would give other shares.", "caution": "Some of these results are doubtful; see the notes after them.", "zero_of_the_shifts": "The blank only adds HfO₂ to HfO₂, which should shift nothing, yet its vacuum step lies 0.41 ± 0.05 V from that of the stack with no layer, for an unknown cause. So the zero of these shifts is unsure by about that much, and those from the blank were mostly more negative than the measured ones. This layer's mean shift is negative from the blank and positive from the stack with no layer, so the calculation doesn't show which way it moves a threshold.", "threshold_shift_of_all_cells_V": {"mean": -0.375, "standard_error": 0.075, "cells": 128, "mean_from_the_stack_with_no_layer": 0.035}, "r2SCAN": {"vacuum_step_hafnia_less_silica_eV": -2.212, "slab_gap_eV": 3.416, "highest_filled_state_shares": {"O": 0.94, "Si": 0.01, "Hf": 0.0, "Be": 0.03, "Ho": 0.01}, "lowest_empty_state_shares": {"O": 0.45, "Si": 0.0, "Hf": 0.55, "Be": 0.0, "Ho": 0.0}, "threshold_shift_V": 0.329, "largest_force_left_eV_per_angstrom": 0.111, "dopants": {"Be": {"effective_coordination_number": 3.43, "oxygen_bond_angstrom": 1.604, "share_of_its_oxygens_on_Si": 0.58, "share_of_its_oxygens_on_Hf": 0.32}, "Ho": {"effective_coordination_number": 5.09, "oxygen_bond_angstrom": 2.235, "share_of_its_oxygens_on_Si": 0.6, "share_of_its_oxygens_on_Hf": 0.36}}, "Si_O_Si_bridges": 38, "oxygens_on_one_Si": 20, "O_O_bonds": 0}, "structure_from_the_learned_potentials": {"cell_angstrom": [10.5, 10.5, 29.0], "elements": "O O O Si O O O Si Si Si O O O O Si O O O O O O O O O O Si Si O O O Si Si O Si O O Si O O O Si Si Si O Si O O Si O O O O O O O O Si O Si O O Si Si O Si O Si Si O Si O O O Hf O O Hf O O Hf O O O Hf O O Hf Hf Hf O O Hf Hf O O O Hf Hf O O O O O O O Hf O Hf Hf Hf O O O O O O O Hf O O Hf O O Hf O Hf O O O Hf Hf O Hf O O O O O O O O Hf Hf O Be O Ho Ho Be Be O Be Be O O O Ho O O Be O Ho O O O O Ho O O O Ho", "tags": "100111011010110110000010100110101110001000001010011100100010110000110111221221111112122221112211212222122111121212221111221121111111212112222121111111111111111111111111111", "positions_angstrom": [[7.908, 5.562, 13.912], [8.244, 7.063, 5.045], [1.873, 1.411, 6.864], [2.043, 4.405, 10.613], [1.888, 4.006, 14.89], [2.118, 5.985, 10.048], [1.326, 9.439, 7.133], [6.87, 6.553, 10.486], [10.1, 2.788, 9.498], [7.905, 9.722, 8.34], [1.644, 7.555, 14.341], [9.821, 8.393, 6.323], [8.069, 7.066, 11.426], [7.864, 3.154, 14.652], [4.308, 3.884, 6.253], [2.148, 0.152, 11.902], [5.9, 3.23, 9.997], [9.495, 9.501, 8.67], [7.973, 9.884, 5.13], [5.726, 4.216, 5.53], [7.394, 2.097, 5.397], [3.8, 10.243, 7.358], [4.414, 5.878, 13.766], [7.485, 3.846, 7.447], [7.337, 5.936, 9.086], [7.238, 3.66, 5.834], [0.405, 1.994, 6.614], [1.074, 3.398, 9.851], [6.043, 5.478, 11.413], [1.698, 5.361, 7.6], [6.052, 9.297, 10.794], [2.68, 9.256, 7.981], [3.55, 3.911, 10.368], [3.119, 9.668, 11.046], [9.648, 1.704, 10.556], [7.784, 0.582, 7.46], [1.443, 4.853, 6.07], [3.001, 4.612, 5.559], [1.059, 2.014, 13.204], [8.394, 4.509, 5.055], [8.338, 4.94, 8.304], [3.43, 1.327, 7.254], [1.965, 6.646, 8.539], [0.536, 7.417, 8.596], [7.289, 10.258, 14.565], [4.382, 4.26, 7.857], [9.203, 4.15, 9.39], [0.031, 8.687, 7.726], [7.431, 8.528, 7.302], [2.452, 9.625, 9.541], [4.697, 10.163, 10.885], [6.895, 9.163, 12.189], [0.649, 3.451, 5.977], [0.347, 5.81, 5.266], [7.075, 9.918, 9.686], [4.195, 2.248, 6.166], [9.213, 5.822, 5.581], [9.158, 5.789, 7.208], [6.19, 3.811, 11.522], [9.852, 1.128, 5.733], [1.266, 6.14, 16.502], [8.435, 4.062, 13.392], [8.248, 0.815, 5.906], [3.086, 7.684, 7.921], [8.273, 8.459, 5.886], [10.147, 2.132, 8.009], [2.097, 4.738, 16.33], [4.467, 3.304, 9.203], [3.798, 1.894, 8.726], [4.284, 0.515, 15.113], [1.829, 4.53, 12.209], [5.795, 7.762, 10.27], [9.285, 1.101, 21.679], [5.362, 9.937, 22.38], [6.176, 2.708, 19.869], [4.088, 2.795, 23.578], [5.561, 6.258, 22.067], [6.931, 9.564, 20.38], [9.642, 8.01, 21.342], [2.598, 4.214, 19.805], [1.632, 3.947, 17.745], [10.031, 5.781, 19.888], [1.156, 0.961, 17.923], [2.981, 7.82, 23.324], [9.264, 8.131, 18.652], [1.193, 4.471, 21.884], [5.455, 2.724, 22.037], [7.915, 1.058, 23.215], [0.524, 6.467, 21.867], [6.243, 0.839, 18.172], [4.565, 1.764, 16.171], [7.461, 1.089, 19.715], [2.741, 4.474, 23.187], [3.542, 9.775, 23.772], [9.067, 3.892, 21.44], [7.376, 6.776, 21.039], [0.123, 2.669, 22.144], [2.228, 0.854, 19.664], [6.16, 8.206, 22.869], [7.01, 6.045, 23.565], [3.947, 4.378, 21.542], [6.476, 4.443, 21.66], [6.355, 6.606, 15.927], [8.875, 9.579, 23.178], [1.287, 8.415, 22.414], [10.298, 6.566, 17.951], [8.786, 2.657, 19.158], [5.156, 2.571, 18.028], [8.396, 4.631, 19.628], [8.136, 7.679, 22.739], [3.338, 9.733, 19.585], [9.284, 2.728, 23.697], [1.112, 2.624, 20.167], [1.61, 2.804, 23.749], [1.712, 6.229, 23.628], [1.265, 0.812, 22.209], [7.248, 5.879, 18.473], [7.242, 7.961, 19.263], [7.602, 0.544, 15.968], [4.262, 4.64, 18.848], [10.372, 9.908, 21.616], [4.015, 7.848, 21.666], [3.693, 7.376, 17.392], [5.192, 5.914, 17.558], [6.299, 0.115, 23.955], [2.238, 8.217, 16.145], [1.368, 8.118, 18.161], [0.567, 10.061, 19.846], [6.093, 4.011, 17.005], [3.288, 7.796, 19.385], [10.404, 2.653, 17.859], [5.237, 7.191, 19.369], [8.047, 4.371, 23.062], [3.365, 9.8, 15.697], [6.578, 0.996, 21.651], [9.487, 4.613, 17.749], [8.692, 0.191, 18.312], [6.809, 2.81, 23.545], [9.44, 6.104, 23.075], [3.965, 0.998, 21.701], [4.166, 6.086, 23.586], [10.391, 9.736, 17.933], [2.84, 1.194, 23.348], [3.711, 4.908, 16.334], [8.335, 8.471, 11.964], [6.991, 8.779, 17.395], [10.143, 0.638, 12.291], [6.247, 6.908, 13.596], [0.944, 3.57, 13.478], [7.436, 7.81, 16.218], [5.652, 10.354, 14.455], [2.339, 1.21, 13.008], [8.491, 1.759, 15.217], [9.648, 8.915, 12.589], [8.404, 0.662, 13.763], [3.53, 1.374, 13.954], [7.911, 4.88, 16.14], [5.246, 3.296, 12.677], [3.477, 2.299, 19.146], [7.29, 10.388, 17.342], [3.235, 8.227, 11.71], [4.178, 3.587, 14.464], [2.172, 6.242, 20.194], [10.011, 4.158, 13.425], [7.662, 8.633, 14.753], [8.985, 6.901, 16.326], [9.924, 7.829, 14.454], [0.324, 9.118, 16.043], [7.756, 3.619, 11.976], [9.663, 2.189, 16.207], [2.68, 6.534, 12.745]]}, "structure_after_r2SCAN": {"cell_angstrom": [10.5, 10.5, 29.0], "elements": "O O O Si O O O Si Si Si O O O O Si O O O O O O O O O O Si Si O O O Si Si O Si O O Si O O O Si Si Si O Si O O Si O O O O O O O O Si O Si O O Si Si O Si O Si Si O Si O O O Hf O O Hf O O Hf O O O Hf O O Hf Hf Hf O O Hf Hf O O O Hf Hf O O O O O O O Hf O Hf Hf Hf O O O O O O O Hf O O Hf O O Hf O Hf O O O Hf Hf O Hf O O O O O O O O Hf Hf O Be O Ho Ho Be Be O Be Be O O O Ho O O Be O Ho O O O O Ho O O O Ho", "tags": "100111011010110110000010100110101110001000001010011100100010110000110111221221111112122221112211212222122111121212221111221121111111212112222121111111111111111111111111111", "positions_angstrom": [[7.778, 6.003, 13.681], [8.244, 7.063, 5.045], [1.873, 1.411, 6.864], [2.055, 4.386, 10.627], [1.472, 4.162, 14.784], [2.084, 5.996, 10.08], [1.326, 9.439, 7.133], [6.726, 6.702, 10.224], [10.065, 2.82, 9.478], [7.905, 9.722, 8.34], [1.286, 7.807, 14.018], [9.821, 8.393, 6.323], [8.002, 7.294, 10.983], [7.958, 3.572, 14.443], [4.308, 3.884, 6.253], [1.985, 0.348, 11.754], [5.888, 3.312, 10.006], [9.495, 9.501, 8.67], [7.973, 9.884, 5.13], [5.726, 4.216, 5.53], [7.394, 2.097, 5.397], [3.8, 10.243, 7.358], [4.037, 6.167, 13.483], [7.485, 3.846, 7.447], [7.197, 5.89, 8.939], [7.238, 3.66, 5.834], [0.405, 1.994, 6.614], [1.038, 3.38, 9.939], [5.912, 5.714, 11.271], [1.698, 5.361, 7.6], [5.857, 9.364, 10.594], [2.68, 9.256, 7.981], [3.537, 3.909, 10.329], [3.031, 9.871, 10.989], [9.466, 1.758, 10.475], [7.784, 0.582, 7.46], [1.443, 4.853, 6.07], [3.001, 4.612, 5.559], [0.693, 2.226, 13.038], [8.394, 4.509, 5.055], [8.338, 4.94, 8.304], [3.43, 1.327, 7.254], [1.965, 6.646, 8.539], [0.536, 7.417, 8.596], [6.963, 10.562, 14.319], [4.382, 4.26, 7.857], [9.248, 4.225, 9.384], [0.031, 8.687, 7.726], [7.431, 8.528, 7.302], [2.356, 9.627, 9.518], [4.588, 10.357, 10.662], [6.552, 9.091, 12.052], [0.649, 3.451, 5.977], [0.347, 5.81, 5.266], [7.074, 9.967, 9.685], [4.195, 2.248, 6.166], [9.213, 5.822, 5.581], [9.158, 5.789, 7.208], [6.152, 4.055, 11.461], [9.852, 1.128, 5.733], [0.905, 6.459, 16.192], [8.416, 4.528, 13.18], [8.248, 0.815, 5.906], [3.086, 7.684, 7.921], [8.273, 8.459, 5.886], [10.147, 2.132, 8.009], [1.744, 5.055, 16.088], [4.476, 3.304, 9.186], [3.798, 1.894, 8.726], [3.955, 0.866, 14.798], [1.973, 4.513, 12.246], [5.614, 7.879, 9.932], [8.966, 1.438, 21.348], [5.042, 10.274, 22.049], [5.871, 3.065, 19.535], [3.769, 3.132, 23.246], [5.242, 6.595, 21.736], [6.533, 9.864, 20.089], [9.321, 8.348, 21.012], [2.258, 4.55, 19.49], [1.294, 4.33, 17.53], [9.671, 6.076, 19.573], [0.873, 1.27, 17.642], [2.662, 8.157, 22.993], [8.954, 8.456, 18.36], [0.874, 4.808, 21.553], [5.136, 3.061, 21.706], [7.596, 1.395, 22.884], [0.204, 6.804, 21.536], [5.885, 1.163, 17.86], [4.199, 2.08, 15.891], [7.106, 1.407, 19.386], [2.422, 4.81, 22.856], [3.223, 10.112, 23.441], [8.734, 4.213, 21.111], [7.041, 7.118, 20.715], [-0.196, 3.006, 21.813], [1.907, 1.175, 19.387], [5.841, 8.543, 22.538], [6.69, 6.382, 23.234], [3.628, 4.715, 21.21], [6.156, 4.78, 21.329], [6.003, 6.927, 15.603], [8.556, 9.916, 22.846], [0.968, 8.752, 22.083], [9.968, 6.889, 17.68], [8.466, 2.939, 18.839], [4.798, 2.904, 17.698], [8.037, 4.907, 19.294], [7.817, 8.016, 22.408], [3.023, 10.069, 19.263], [8.965, 3.064, 23.366], [0.755, 2.949, 19.849], [1.291, 3.14, 23.418], [1.392, 6.566, 23.297], [0.946, 1.149, 21.878], [6.905, 6.186, 18.161], [6.921, 8.29, 18.944], [7.266, 0.895, 15.693], [3.91, 4.972, 18.519], [10.053, 10.245, 21.285], [3.696, 8.185, 21.335], [3.339, 7.718, 17.03], [4.826, 6.251, 17.231], [5.98, 0.452, 23.624], [1.879, 8.554, 15.785], [1.043, 8.478, 17.824], [0.234, 10.376, 19.518], [5.748, 4.335, 16.681], [2.943, 8.148, 19.024], [10.111, 2.958, 17.588], [4.894, 7.53, 19.002], [7.728, 4.708, 22.731], [3.0, 10.142, 15.317], [6.259, 1.333, 21.32], [9.136, 4.892, 17.422], [8.318, 0.445, 18.042], [6.49, 3.147, 23.214], [9.12, 6.441, 22.744], [3.646, 1.335, 21.37], [3.847, 6.423, 23.255], [10.054, 10.084, 17.581], [2.521, 1.531, 23.017], [3.352, 5.235, 16.012], [8.086, 8.604, 11.722], [6.634, 9.102, 17.098], [9.865, 0.737, 12.206], [5.891, 7.184, 13.347], [0.716, 3.795, 13.358], [7.095, 8.14, 15.927], [5.33, 10.686, 14.175], [2.011, 1.483, 12.79], [8.271, 2.047, 14.968], [9.341, 9.078, 12.422], [8.06, 0.949, 13.48], [3.251, 1.756, 13.629], [7.544, 5.242, 15.884], [5.296, 3.622, 12.714], [3.141, 2.633, 18.864], [6.936, 10.705, 17.049], [3.285, 8.493, 11.768], [3.732, 3.97, 14.079], [1.818, 6.594, 19.845], [9.989, 4.758, 13.111], [7.349, 8.949, 14.526], [8.608, 7.207, 16.112], [9.564, 7.903, 14.202], [-0.057, 9.363, 15.707], [7.743, 3.982, 11.811], [9.458, 2.25, 15.992], [2.333, 6.796, 12.463]]}, "notes_on_the_results": {"known_limit": "Where our DFT code holds a lanthanide's 4f shell in the core, it uses pslibrary's PAW files with an added f projector. That projector was set by agreement with VASP, so a repeat in VASP isn't wholly independent. "}, "run_times": ["melt and quench of 2 cells with the learned potential PET-MAD, 64 runs (171 atoms): 2,297 to 5,352 s each on 4 vCPUs (AMD EPYC, Intel Xeon).", "r²SCAN relaxation in our DFT code, 128 runs (171 atoms): 134 to 730 s each on 16 vCPUs (AMD EPYC, Intel Xeon).", "HSE06 single point in our DFT code, 4 runs (171 atoms): 404 to 484 s each on 16 vCPUs (AMD EPYC)."]}